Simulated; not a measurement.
{"formula": "Ba2HfNbN4", "space_group": "P4mm", "property": "relaxed structure and formation energy", "method": {"name": "r²SCAN", "program": "dft", "known_error": "On compounds other than oxides and halides in our tests, it missed measured formation enthalpies by 0.06 eV per atom and volumes by 1.6% on average. Its competing phases and elements may have used any of our builds. Put on one zero, their energies agreed within 0.13 meV per atom in nine of ten, but about one magnetic run in fifty ended in another state."}, "notes": ["A learned potential took the relaxation's first steps, and DFT finished it. No distortion of lower symmetry was looked for, except any that an order of spins or orbitals brings, so the crystal may be unstable against one.", "The values with spin–orbit coupling rest on a further run, with no atom moved. All the others leave it out.", "The hull is built from a list of measured and predicted phases of these elements, in the same method. Most of those were relaxed by a learned potential and then loosely by DFT, which in a few left the potential's cell as it was.", "In our tests the cohesive energies of 22 transition metals missed by 0.4 eV per atom on average, and a compound carries its elements' errors in proportion.", "The states at the Fermi level are averaged over about 0.1 eV.", "A label such as Ba1 counts that element's sites, in the structure's order.", "The formation energy is relative to bcc Ba, hcp Hf, bcc Nb and N₂ molecules.", "Our list of phases has no other structure of this formula, so none was compared."], "caution": "Some of these results are doubtful; see the notes after them.", "values": {"formation_energy_eV_per_atom": -1.355, "energy_above_hull_meV_per_atom": 72, "cohesive_energy_eV_per_atom": 5.86, "band_gap_eV": 0.0, "states_at_fermi_level_per_eV_per_atom": 0.49, "unenhanced_sommerfeld_coefficient_mJ_per_K2_per_mol_of_atoms": 1.15, "density_g_per_cm3": 7.15, "volume_Å3_per_atom": 17.47, "magnetic_order": "none", "formation_energy_with_spin_orbit_eV_per_atom": -1.354, "band_gap_with_spin_orbit_eV": 0.0, "states_at_fermi_level_with_spin_orbit_per_eV_per_atom": 0.49, "dimensions_of_bonding": 3, "is_polar": true, "nearest_neighbours_Å": {"Nb–N": 1.85, "Hf–N": 1.98, "Ba–N": 2.78}, "neighbours": {"Ba1 and Ba2": "5 N at 2.78 to 2.92 Å [BaN₅ square pyramid; more N from 3.45 Å]", "Hf": "5 N (1 at 1.98 and 4 at 2.18 Å) and 4 Nb at 3.21 Å [HfN₅ square pyramid]", "Nb": "5 N (1 at 1.85 and 4 at 2.15 Å) and 4 Hf at 3.21 Å [NbN₅ square pyramid]", "N1": "1 Hf at 1.98 Å and 5 Ba (1 at 2.78 and 4 at 2.92 Å)", "N2": "1 Nb at 1.85 Å and 5 Ba (1 at 2.84 and 4 at 2.92 Å)", "N3": "2 Nb at 2.15 Å and 2 Hf at 2.18 Å"}, "shortest_distances_of_other_pairs_Å": {"Ba–Hf": 3.5, "Ba–Nb": 3.57, "Ba–Ba": 3.86}, "lowest_mixture_of_other_formulas": [{"formula": "BaHfN2", "space_group": "P4/nmm", "share_of_atoms": 0.5, "formation_energy_eV_per_atom": -1.575, "structure_is_from": "the Materials Project"}, {"formula": "Ba2NbN3", "space_group": "C2/c", "share_of_atoms": 0.375, "formation_energy_eV_per_atom": -1.258, "structure_is_from": "the Materials Project"}, {"formula": "NbN", "space_group": "P-62m", "share_of_atoms": 0.125, "formation_energy_eV_per_atom": -1.338, "structure_is_by_analogy": true}], "energy_above_that_mixture_meV_per_atom": 72}, "structure": {"cell": {"a": 4.114, "c": 8.26}, "sites": [["Ba", "1a", 0, 0, 0], ["Ba", "1b", 0.5, 0.5, 0.3071], ["Hf", "1a", 0, 0, 0.5763], ["Nb", "1b", 0.5, 0.5, 0.7397], ["N", "1a", 0, 0, 0.3367], ["N", "1b", 0.5, 0.5, 0.9638], ["N", "2c", 0.5, 0, 0.6642]], "relaxed_in": "r²SCAN", "before_relaxation": {"source": "a calculated one from the Open Quantum Materials Database", "space_group": "P4mm", "cell": {"a": 4.13, "c": 8.285}, "sites": [["Ba", "1a", 0, 0, 0], ["Ba", "1b", 0.5, 0.5, 0.3103], ["Hf", "1a", 0, 0, 0.5761], ["Nb", "1b", 0.5, 0.5, 0.7396], ["N", "1a", 0, 0, 0.3361], ["N", "1b", 0.5, 0.5, 0.9664], ["N", "2c", 0.5, 0, 0.6621]]}}, "notes_on_the_results": {"notes": ["In a separate calculation of its elastic constants at 0 K, a strain lowered the structure's energy, so it came out mechanically unstable. These values are for it undistorted.", "Through its 5 N, Ba1 shares edges with 8 Ba, and corners with 4 Ba (Ba–N–Ba 168°), 1 Hf and 4 Nb. Through its 5 N, Ba2 shares edges with 8 Ba, and corners with 4 Ba (Ba–N–Ba 170°), 4 Hf and 1 Nb. Through its 5 N, Hf shares edges with 4 Nb, and corners with 5 Ba and 4 Hf (Hf–N–Hf 141°). Through its 5 N, Nb shares edges with 4 Hf, and corners with 5 Ba and 4 Nb (Nb–N–Nb 146°).", "No lower state came from starting with parallel or opposed spins."]}, "run_times": {"relaxation_and_ground_state": ["The learned potential PET-MAD, first guess at the structure, which DFT may not use (8 atoms): 11 s on 4 vCPUs (AMD EPYC).", "r²SCAN single point, 10 runs: from 7 s (8 atoms, 64 k-points, spin-polarised) to 29 s (16 atoms, 147 k-points, spin-polarised, light settings) on 4 vCPUs (AMD EPYC), summing to 2.8 min.", "r²SCAN single point, 2 runs (16 atoms, spin-polarised, light settings): 8 s (196 k-points) and 15 s (150 k-points) on 16 vCPUs (AMD EPYC).", "r²SCAN relaxation (8 atoms, 294 k-points, 6 steps): 20 s on 4 vCPUs (AMD EPYC).", "r²SCAN relaxation (8 atoms, 576 k-points, 5 steps): 10 s on 16 vCPUs (AMD EPYC).", "r²SCAN single point with band energies (8 atoms, 300 k-points, bands at 160 k-points): 22 s on 4 vCPUs (AMD EPYC).", "r²SCAN single point with density of states (8 atoms, 128 k-points, 1,024-point k-mesh for the density of states): 29 s on 4 vCPUs (Intel Xeon).", "r²SCAN+SOC single point with density of states (8 atoms, 128 k-points, 1,024-point k-mesh for the density of states): 14 s on 16 vCPUs (AMD EPYC).", "Together these used 29 vCPU-minutes."]}}